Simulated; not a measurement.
{"material": "amorphous B₄₄Si₂₅Ge₂₃P₈ oxide", "family": "silicate glasses and oxynitrides", "design": {"base": "B", "second": "Si", "second_percent": 25, "third": "P", "third_percent": 8, "fourth": "Ge", "fourth_percent": 23, "nitrogen": 0}, "nominal_atomic_percent": {"B": 15.6, "Ge": 8.16, "O": 64.54, "P": 2.84, "Si": 8.87}, "method": "One cell of this glass, which learned potentials quenched from the melt and DFT then relaxed. One cell's values scatter about the glass's. Springs kept the hot anions from pairing. So fast a quench leaves more disorder than a real glass has, and the composition may really crystallise or unmix. VASP then calculated the cells in r²SCAN+rVV10 at one k-point, without spin. A cell counts as relaxed if no force is over 0.15 eV/Å. A learned potential proposes how the ions follow a strain or a field, and directions in which it slides are pinned. That can leave one cell's modulus a fifth too high. The moduli are Voigt's averages, an upper bound. Neighbours are counted within 1.32 times the cation's usual distance to its three nearest anions, and their means are over the cations. The mean bond length averages each kind of bond's median. The formation energy is from the elements' crystals and molecules, whose runs had their own cutoff and k-meshes, with no correction. The electrons' responses are plain r²SCAN's. The spectrum is of independent electrons on a finer mesh, with the empty bands raised by HSE06's shift. Tauc's line is fitted where α is 30,000 to 200,000 per cm, and no gap is given where it ends well below the cells' lowest transitions. The index is at 633 nm, from ε∞ in a finite field, with that spectrum's dispersion.", "check_against_measurements": {"summary": "Against measurements on dense films and bulk glasses of oxides and oxynitrides, this method's mean error, and its root-mean-square error in a change, were: density 1% low and 5% (45 cases); Young's modulus 18% low and 21% (29 cases); index 1% high and 3% (34 cases); dielectric constant κ 3% low and 37% (76 cases); Tauc gap 13% low and 23% (31 cases, and 1 with no value). Over amorphous materials of all sorts, they were 1% high and 2% for 50 bond lengths, and 1% high and 13% for 53 coordination numbers. No formation energy or thermal conductivity was compared.", "properties": {"density": {"bar": "met", "least_change_taken_as_resolved": "12%"}, "Young's modulus": {"bar": "missed, with an error in a change of 21% (23% among films), against a bar of 11% and 64% for predicting no change", "least_change_taken_as_resolved": "26%"}, "refractive index": {"bar": "missed, with an error in a change of 4.1% among films, against a bar of 3.5% and 19% for predicting no change", "least_change_taken_as_resolved": "7%"}, "dielectric constant κ": {"bar": "missed, with an error in a change of 37% (45% among films), against a bar of 15% and 90% for predicting no change", "least_change_taken_as_resolved": "57%"}, "Tauc gap": {"bar": "missed, with an error in a change of 23%, against a bar of 9% and 39% for predicting no change", "least_change_taken_as_resolved": "26%"}, "mean bond length": {"bar": "missed, with an error in a change of 2.7% among films, against a bar of 2% and 22% for predicting no change", "least_change_taken_as_resolved": "4%"}, "mean coordination number": {"bar": "missed, with an error in a change of 13% (15% among films), against a bar of 10% and 69% for predicting no change", "least_change_taken_as_resolved": "17%"}}}, "atoms_in_the_cell": {"B": 16, "Ge": 8, "O": 63, "P": 2, "Si": 9}, "density_g_per_cm3": 2.482, "youngs_modulus_gpa": 36.226, "mean_coordination": 3.543, "mean_bond_length_angstrom": 1.549, "formation_energy_ev_per_atom": -2.431, "static_dielectric_constant": 4.115, "refractive_index": 1.505, "tauc_gap_ev": 6.166, "bulk_modulus_gpa": 21.781, "shear_modulus_gpa": 14.812, "electronic_dielectric_constant": 2.238, "hse06_gap_between_levels_at_gamma_ev": 5.95, "failures": [], "structure_from_the_learned_potential": {"cubic_cell_side_angstrom": 11.183, "positions_angstrom": {"B": [[10.614, 7.05, 9.48], [9.083, 10.842, 3.825], [3.538, 3.886, 6.37], [4.803, 2.466, 0.604], [4.923, 0.39, 5.066], [1.417, 1.53, 3.937], [6.059, 8.012, 9.542], [3.314, 6.354, 2.13], [5.812, 6.57, 6.205], [10.363, 2.767, 3.367], [9.302, 0.511, 6.21], [5.331, 2.691, 5.054], [10.229, 10.591, 1.705], [6.905, 4.262, 6.067], [3.44, 4.576, 0.25], [8.258, 7.438, 8.631]], "Ge": [[1.18, 1.031, 10.645], [2.652, 3.317, 8.976], [10.45, 4.882, 5.034], [5.237, 9.044, 5.706], [1.482, 8.313, 6.602], [3.189, 0.602, 1.933], [2.169, 5.743, 4.697], [8.569, 2.931, 7.859]], "O": [[9.766, 3.774, 8.79], [8.197, 7.752, 3.105], [4.615, 1.234, 1.164], [6.554, 3.074, 5.496], [6.249, 5.388, 5.729], [3.689, 10.279, 2.604], [2.614, 1.514, 3.302], [1.299, 1.048, 5.231], [9.445, 8.571, 5.063], [8.464, 8.179, 7.506], [0.174, 5.956, 9.149], [9.664, 0.504, 1.088], [1.61, 7.305, 5.215], [7.852, 10.355, 3.499], [3.184, 5.72, 0.934], [2.552, 1.853, 9.941], [9.237, 6.115, 4.634], [3.542, 7.698, 2.059], [7.311, 2.249, 8.842], [3.95, 3.487, 0.912], [7.153, 0.354, 10.714], [0.331, 2.037, 3.319], [6.955, 7.152, 8.979], [10.746, 7.51, 3.112], [5.306, 1.494, 4.394], [10.758, 5.118, 6.719], [1.104, 3.647, 8.305], [4.047, 8.552, 4.523], [3.748, 3.317, 7.603], [2.462, 7.763, 7.934], [9.482, 10.495, 6.86], [0.354, 10.869, 9.87], [4.723, 6.592, 7.045], [5.853, 10.597, 5.263], [10.184, 10.517, 3.065], [9.243, 6.917, 9.382], [10.777, 9.625, 0.934], [4.541, 9.187, 7.29], [3.662, 0.255, 5.602], [8.532, 2.555, 11.136], [7.94, 4.291, 6.94], [11.18, 8.185, 9.981], [6.373, 7.719, 5.699], [0.027, 2.274, 11.149], [5.86, 8.801, 2.648], [7.851, 9.428, 1.07], [9.093, 9.824, 10.026], [4.185, 3.375, 5.281], [2.12, 0.651, 7.577], [4.713, 7.721, 9.457], [3.157, 4.569, 10.094], [0.743, 4.93, 4.112], [5.884, 2.679, 10.983], [1.755, 9.915, 5.91], [9.841, 3.348, 4.501], [9.715, 2.933, 2.179], [6.45, 9.177, 10.103], [2.664, 4.911, 6.163], [9.212, 0.542, 4.852], [11.032, 8.349, 7.18], [3.263, 5.702, 3.347], [1.852, 0.264, 0.884], [9.289, 1.664, 6.926]], "P": [[9.525, 7.483, 3.899], [2.22, 0.197, 6.199]], "Si": [[4.079, 7.776, 7.979], [11.031, 4.637, 8.249], [7.425, 9.097, 2.576], [9.819, 2.088, 0.796], [7.66, 10.016, 10.764], [7.217, 1.938, 10.433], [9.612, 8.906, 6.649], [10.657, 9.636, 10.49], [4.266, 8.831, 2.933]]}}, "structure_relaxed_by_dft": {"cubic_cell_side_angstrom": 11.159, "positions_angstrom": {"B": [[10.645, 7.015, 9.455], [9.09, 10.859, 3.84], [3.528, 3.894, 6.351], [4.768, 2.425, 0.565], [4.884, 0.398, 5.069], [1.382, 1.563, 3.942], [6.08, 7.88, 9.509], [3.311, 6.343, 2.122], [5.836, 6.556, 6.142], [10.292, 2.801, 3.344], [9.358, 0.531, 6.237], [5.316, 2.693, 5.006], [10.227, 10.577, 1.704], [6.928, 4.247, 5.985], [3.433, 4.565, 0.227], [8.27, 7.367, 8.586]], "Ge": [[1.17, 1.035, 10.618], [2.642, 3.286, 8.941], [10.379, 4.895, 5.04], [5.223, 9.034, 5.728], [1.484, 8.278, 6.608], [3.151, 0.627, 1.962], [2.126, 5.732, 4.683], [8.586, 2.938, 7.826]], "O": [[9.728, 3.81, 8.8], [8.174, 7.797, 3.128], [4.589, 1.208, 1.173], [6.56, 3.06, 5.417], [6.292, 5.387, 5.65], [3.61, 10.28, 2.673], [2.587, 1.577, 3.31], [1.266, 1.019, 5.214], [9.452, 8.599, 5.064], [8.442, 8.166, 7.492], [0.243, 5.924, 9.132], [9.654, 0.499, 1.068], [1.587, 7.309, 5.189], [7.847, 10.391, 3.515], [3.236, 5.719, 0.919], [2.567, 1.837, 9.937], [9.182, 6.156, 4.676], [3.54, 7.692, 2.089], [7.29, 2.237, 8.749], [3.935, 3.461, 0.875], [7.119, 0.304, 10.579], [0.292, 2.085, 3.348], [6.973, 7.031, 8.921], [10.708, 7.486, 3.126], [5.242, 1.487, 4.357], [10.736, 5.116, 6.718], [1.082, 3.573, 8.268], [4.012, 8.539, 4.564], [3.757, 3.326, 7.584], [2.469, 7.676, 7.915], [9.504, 10.486, 6.889], [0.375, 10.828, 9.845], [4.741, 6.55, 6.985], [5.829, 10.598, 5.297], [10.179, 10.527, 3.067], [9.278, 6.877, 9.329], [10.765, 9.593, 0.945], [4.545, 9.131, 7.327], [3.629, 0.248, 5.617], [8.468, 2.506, 11.072], [7.966, 4.272, 6.862], [0.043, 8.15, 9.971], [6.385, 7.728, 5.67], [11.156, 2.281, 11.076], [5.823, 8.853, 2.709], [7.802, 9.451, 1.088], [9.095, 9.758, 10.018], [4.194, 3.405, 5.264], [2.099, 0.739, 7.563], [4.728, 7.59, 9.438], [3.112, 4.562, 10.052], [0.693, 4.922, 4.108], [5.82, 2.607, 10.874], [1.73, 9.91, 5.985], [9.728, 3.396, 4.458], [9.66, 2.931, 2.139], [6.485, 9.038, 10.078], [2.627, 4.902, 6.149], [9.237, 0.561, 4.883], [11.009, 8.294, 7.195], [3.208, 5.669, 3.325], [1.795, 0.307, 0.928], [9.405, 1.687, 6.956]], "P": [[9.493, 7.502, 3.919], [2.191, 0.222, 6.208]], "Si": [[4.086, 7.691, 7.967], [11.024, 4.616, 8.242], [7.388, 9.139, 2.601], [9.77, 2.083, 0.758], [7.645, 9.953, 10.721], [7.17, 1.894, 10.334], [9.606, 8.898, 6.661], [10.663, 9.593, 10.475], [4.222, 8.838, 2.974]]}}, "run_times": ["melt and quench on the learned potential PET-MAD-S 1.6 (with VASP's single points, to correct its pressure), 6 runs (96 to 99 atoms): 6,973 to 16,459 s each on 4 vCPUs (AMD EPYC).", "r²SCAN+rVV10 relaxation in VASP, 6 runs (96 to 99 atoms): 536 to 3,771 s each on 16 vCPUs (AMD EPYC).", "r²SCAN response to a field in VASP, 4 runs (96 to 99 atoms): 1,047 to 2,375 s each on 16 vCPUs (AMD EPYC).", "r²SCAN response to a field in VASP (again, by damped steps, as the Born charges had missed their sum rule), 3 runs (96 to 99 atoms): 1,697 to 2,424 s each on 16 vCPUs (AMD EPYC).", "r²SCAN+rVV10 force constants in VASP, 4 runs (96 to 99 atoms): 1,103 to 1,396 s each on 16 vCPUs (AMD EPYC).", "r²SCAN+rVV10 elastic constants in VASP, 6 runs (96 to 99 atoms): 1,886 to 3,614 s each on 16 vCPUs (AMD EPYC, Intel Xeon).", "HSE06 levels in VASP, 4 runs (96 to 99 atoms): 181 to 223 s each on 16 vCPUs (AMD EPYC).", "r²SCAN optical spectrum in VASP, 4 runs (96 to 99 atoms): 541 to 810 s each on 16 vCPUs (AMD EPYC, Intel Xeon)."]}